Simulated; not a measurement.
{"formula": "Ba2PbTeO6", "space_group": "C2/m", "property": "Bader charges", "method": {"name": "r²SCAN, with Bader's analysis of the density", "program": "our DFT code", "known_error": "In our tests on over 100 crystals, our DFT code's and VASP's mean charges of an element differed by 0.01 e in the median, and by about 0.3 e at most, in perchlorates, where our DFT code's match a calculation with all the electrons."}, "notes": ["A Bader charge is not an oxidation state: in a salt it's usually smaller, and in an alloy it also counts how the atoms share the space.", "Our own script averages the atoms' charges, and gives any maximum of the density on a bond between two like atoms of a non-metal or metalloid to those atoms.", "The values leave out spin–orbit coupling.", "The remaining notes are on the crystal's structure and ground state.", "The gap in r²SCAN is typically 20 to 30% too narrow, by our tests.", "With spin–orbit coupling a gap in r²SCAN is usually too narrow, so it needn't be nearer the real one than the gap without."], "structure": {"cell": {"a": 10.538, "b": 6.073, "c": 6.198, "beta": 125.02}, "sites": [["Ba", "4i", 0.2474, 0, 0.7419], ["Pb", "2a", 0, 0, 0], ["Te", "2d", 0, 0.5, 0.5], ["O", "4i", 0.2816, 0, 0.2103], ["O", "8j", 0.0398, 0.2745, 0.3235]], "relaxed_in": "r²SCAN", "starting_structure": "a calculated one, made by putting other elements into a structure from the Materials Project or the Crystallography Open Database and relaxing it with the learned potential PET-OMat"}, "values": {"mean_charges_e": {"Ba": 1.61, "Pb": 1.44, "Te": 3.35, "O": -1.33}, "mean_basin_volumes_Å3": {"Ba": 24.0, "Pb": 19.3, "Te": 8.6, "O": 14.4}}, "ground_state": {"method": "r²SCAN", "program": "our DFT code", "energy_above_hull_meV_per_atom": 0, "magnetic_order": "none"}, "notes_on_the_results": {"notes": ["The remaining notes are on the crystal's structure and ground state.", "An estimate puts this formula's other structure higher. It rests on a stored DFT result in our DFT code's r²SCAN+rVV10, shifted by a fit to the scale of our DFT code's r²SCAN. Only the shift depends on a structure that a learned potential relaxed."]}, "run_times": {"this_property": ["Our DFT code, r²SCAN single point with Bader charges (10 atoms, 6×6×6 k-mesh): 15 s on 4 vCPUs (AMD EPYC)."]}}